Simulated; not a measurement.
{"formula": "MgSc2HfS6", "space_group": "R3", "property": "piezoelectric response", "method": {"name": "r²SCAN, from the Berry phases and stresses of strained cells, the Born charges and the vibrations at Γ, at 0 K", "program": "dft", "known_error": "In our tests of r²SCAN on three crystals like wurtzite, d₃₃ was 2 to 20% from the measured one, and a soft crystal's coefficients, or those whose electrons' and atoms' parts largely cancel, can be much further off."}, "notes": ["The coefficients are the independent ones of one domain, in Voigt's notation, with x along a and y in the plane of a and b. e is for a held strain, and d for a free crystal. Both change sign in the inverted crystal.", "The values leave out spin–orbit coupling.", "The remaining notes are on the crystal's structure and ground state.", "The gap in r²SCAN is typically 20 to 30% too narrow, by our tests."], "caution": "Some of these results are doubtful; see the notes after them.", "values": {"largest_longitudinal_e_C_per_m2": 0.33, "largest_longitudinal_d_pC_per_N": 2.9, "largest_shear_d_pC_per_N": 5.0, "size_of_hydrostatic_d_pC_per_N": 2.8, "largest_longitudinal_g_mV_m_per_N": 15.8, "largest_thickness_coupling_k2_percent": 0.4, "largest_shear_thickness_coupling_k2_percent": 0.5, "largest_clamped_film_e31f_C_per_m2": 0.28, "largest_harvesting_figure_GPa": 0.43, "e_C_per_m2": {"e11": -0.06, "e14": 0.16, "e15": -0.18, "e22": -0.08, "e31": -0.25, "e33": -0.2}, "d_pC_per_N": {"d11": -0.8, "d14": 3.7, "d15": -4.2, "d22": -1.0, "d31": -1.1, "d33": -0.5}, "elastic_constants_GPa": {"C11": 132, "C12": 63.4, "C13": 58.1, "C33": 135, "C44": 41.3, "C14": -1.9, "C15": -0.9}}, "structure": {"cell": {"a": 6.434, "c": 17.585}, "sites": [["Mg", "3a", 0, 0, 0], ["Sc", "3a", 0, 0, 0.195], ["Sc", "3a", 0, 0, 0.6977], ["Hf", "3a", 0, 0, 0.5061], ["S", "9b", 0.009, 0.3179, 0.1008], ["S", "9b", 0.0296, 0.6725, 0.2673]], "relaxed_in": "r²SCAN", "starting_structure": "a calculated one from the Alexandria database"}, "ground_state": {"method": "r²SCAN", "program": "dft", "energy_above_hull_meV_per_atom": 51, "magnetic_order": "none"}, "notes_on_the_results": {"notes": ["The longitudinal e is largest in size along (x, y, z) = (−0.56, −0.56, 0.62), at −0.33 C/m². Of that, −0.04 comes from the electrons with the atoms held, and −0.29 from the atoms' shifts, to which the vibration at 204 cm⁻¹ (51% S, 36% Mg and 13% Sc, by kinetic energy) gives −0.16.", "A plate's most nearly longitudinal thickness vibration has a coupling k² of up to 0.4%, with the plate's normal along (x, y, z) = (−0.57, −0.57, 0.59). Along it, the static permittivity with the cell held is 20.9, and the stiffness against stretching is 137 GPa. A shear thickness vibration's k² is up to 0.5%, with the normal along (x, y, z) = (0.41, 0.91, 0.00). Its motion is along (x, y, z) = (−0.21, 0.08, 0.98), with an e of 0.19 C/m² in size and a stiffness at zero field of 41.7 GPa. The static permittivity along that normal is 20.0.", "In a film that its substrate holds in the plane, the transverse coefficient e₃₁,f, which is the charge on its faces for a stretch in the plane, is up to 0.28 C/m² in size, with the film's normal along (x, y, z) = (−0.12, 0.96, 0.26). With that normal, e₃₁,f is +0.28 C/m² for a stretch along (x, y, z) = (0.69, 0.27, −0.68), against −0.03 for one across that. Of the +0.28, +0.13 comes from the electrons with the atoms held, and +0.15 from the atoms' shifts, to which the vibration at 204 cm⁻¹ (51% S, 36% Mg and 13% Sc, by kinetic energy) gives +0.35. The harvesting figure e₃₁,f²/ε is up to 0.43 GPa, with the normal along (x, y, z) = (−0.12, 0.96, 0.25), where the film's relative permittivity is 20.3.", "In size, the largest longitudinal d is 2.9 pC/N, along (x, y, z) = (−0.61, −0.61, 0.50). The largest voltage coefficient g of a plate with electrodes on its faces, which is d over the free crystal's permittivity, both along its normal, is 15.8 mV m/N, along (x, y, z) = (−0.62, −0.62, 0.48). The largest shear coefficient of any cut is 5.0 pC/N in size, with the field along (x, y, z) = (0.96, 0.27, 0.11), and the shear in a plane that contains the field. The hydrostatic coefficient, which is the polarisation that an equal pressure on all sides gives, is 2.8 pC/N in size. For a field along the polar axis, in whichever sense gives the larger result, the least of the three principal strain coefficients is 0.5 pC/N. That is no further from zero than its error of 0.8 pC/N, so its sign isn't settled."]}, "run_times": {"this_property": ["r²SCAN DFPT Γ-point phonons, permittivity and Born charges with their ground state (10 atoms, 81 k-points, further k-points of its own for the field's response): 23 s on 16 vCPUs (Intel Xeon).", "r²SCAN single point with Berry-phase polarisation, 5 runs (10 atoms, 4×4×4 k-mesh): 10 to 25 s each on 4 vCPUs (Intel Xeon), summing to 92 s.", "Together these used 12 vCPU-minutes."]}}